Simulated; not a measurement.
{"series": "S on As's site in different crystals, at a charge of +1, as a scatterer of heat", "what_changes": "the host, in order of its own conductivity", "about": "These values are gathered from the members' own records, and the series may have further members that aren't given here. A pair of members is compared in the methods that have both. The methods disagree on it if two put it in opposite orders, each by more than any stated margin, and it's otherwise too close to tell if one is within that margin. Signs are counted likewise. A percentage is null where the mean size is within the margin. Agreement between methods doesn't show that they're right.", "quantities": [{"quantity": "the thermal resistivity that 1e20 defects per cm³ add at 300 K, in m K/kW", "methods_and_checks": ["Each value is from VASP's force constants in that method, our T-matrix for one defect, and phono3py's Boltzmann equation, with our own sum over the three lowest branches. HSE06 and PBEsol take part of their force constants from r²SCAN, so the three aren't independent. Scattering by free carriers is left out, and for dopants that give them the measured added resistivity is typically four times r²SCAN's. For other impurities r²SCAN's is typically off by a factor of 1.6, either way. Both missed our pass mark of 1.5. Defects nearly always lower the conductivity, so the tally of signs says little here."], "members": [{"member": "InAs", "r²SCAN": 6.97, "HSE06": 6.07, "PBEsol": 8.21}, {"member": "GaAs", "r²SCAN": 3.86, "HSE06": 3.72, "PBEsol": 3.92}, {"member": "AlAs", "r²SCAN": 6.2, "HSE06": 6.14, "PBEsol": 6.09}, {"member": "BAs", "r²SCAN": 3.38, "HSE06": 3.24, "PBEsol": 3.36}], "agreement": {"all methods": {"on_each_member's_sign": {"agree": 4, "disagree": 0}, "on_each_pair's_order": {"agree": 5, "disagree": 1}}, "HSE06 against r²SCAN": {"on_each_member's_sign": {"agree": 4, "disagree": 0}, "on_each_pair's_order": {"agree": 5, "disagree": 1}, "mean_difference": -0.31, "mean_absolute_difference_as_percent_of_the_mean_size": 6.1, "mean_absolute_difference_in_changes_between_members_as_percent_of_their_mean_size": 19.2}, "PBEsol against r²SCAN": {"on_each_member's_sign": {"agree": 4, "disagree": 0}, "on_each_pair's_order": {"agree": 6, "disagree": 0}, "mean_difference": 0.293, "mean_absolute_difference_as_percent_of_the_mean_size": 7.0, "mean_absolute_difference_in_changes_between_members_as_percent_of_their_mean_size": 31.5}}}, {"quantity": "the fall in the conductivity, as a mean over directions, at 300 K with 1e20 defects per cm³, in per cent", "methods_and_checks": ["Each value is from VASP's force constants in that method, our T-matrix for one defect, and phono3py's Boltzmann equation, with our own sum over the three lowest branches. HSE06 and PBEsol take part of their force constants from r²SCAN, so the three aren't independent. Scattering by free carriers is left out, and for dopants that give them the measured added resistivity is typically four times r²SCAN's. For other impurities r²SCAN's is typically off by a factor of 1.6, either way. Both missed our pass mark of 1.5. Defects nearly always lower the conductivity, so the tally of signs says little here."], "members": [{"member": "InAs", "r²SCAN": 15.0, "HSE06": 14.7, "PBEsol": 15.0}, {"member": "GaAs", "r²SCAN": 14.3, "HSE06": 14.9, "PBEsol": 12.6}, {"member": "AlAs", "r²SCAN": 38.3, "HSE06": 37.9, "PBEsol": 30.1}, {"member": "BAs", "r²SCAN": 83.0, "HSE06": 84.0, "PBEsol": 80.8}], "agreement": {"margin": 1.0, "all methods": {"on_each_member's_sign": {"agree": 4, "disagree": 0}, "on_each_pair's_order": {"agree": 5, "disagree": 0, "too_close_to_tell": 1}}, "HSE06 against r²SCAN": {"on_each_member's_sign": {"agree": 4, "disagree": 0}, "on_each_pair's_order": {"agree": 5, "disagree": 0, "too_close_to_tell": 1}, "mean_difference": 0.225, "mean_absolute_difference_as_percent_of_the_mean_size": 1.5, "mean_absolute_difference_in_changes_between_members_as_percent_of_their_mean_size": 2.2}, "PBEsol against r²SCAN": {"on_each_member's_sign": {"agree": 4, "disagree": 0}, "on_each_pair's_order": {"agree": 5, "disagree": 0, "too_close_to_tell": 1}, "mean_difference": -3.02, "mean_absolute_difference_as_percent_of_the_mean_size": 8.0, "mean_absolute_difference_in_changes_between_members_as_percent_of_their_mean_size": 10.9}}}, {"quantity": "the guest's mean stiffness against being moved alone, as a change in per cent from that of the atom that it replaces", "methods_and_checks": ["Each value is from VASP's force constants in that method, our T-matrix for one defect, and phono3py's Boltzmann equation, with our own sum over the three lowest branches. HSE06 and PBEsol take part of their force constants from r²SCAN, so the three aren't independent. Scattering by free carriers is left out, and for dopants that give them the measured added resistivity is typically four times r²SCAN's. For other impurities r²SCAN's is typically off by a factor of 1.6, either way. Both missed our pass mark of 1.5."], "members": [{"member": "InAs", "r²SCAN": -40.0, "HSE06": -41.0, "PBEsol": -38.0}, {"member": "GaAs", "r²SCAN": -40.0, "HSE06": -40.0, "PBEsol": -39.0}, {"member": "AlAs", "r²SCAN": -37.0, "HSE06": -37.0, "PBEsol": -36.0}, {"member": "BAs", "r²SCAN": -27.0, "HSE06": -23.0, "PBEsol": -23.0}], "agreement": {"margin": 2.0, "all methods": {"on_each_member's_sign": {"agree": 4, "disagree": 0}, "on_each_pair's_order": {"agree": 4, "disagree": 0, "too_close_to_tell": 2}}, "HSE06 against r²SCAN": {"on_each_member's_sign": {"agree": 4, "disagree": 0}, "on_each_pair's_order": {"agree": 5, "disagree": 0, "too_close_to_tell": 1}, "mean_difference": 0.75, "mean_absolute_difference_as_percent_of_the_mean_size": 3.5, "mean_absolute_difference_in_changes_between_members_as_percent_of_their_mean_size": 35.7}, "PBEsol against r²SCAN": {"on_each_member's_sign": {"agree": 4, "disagree": 0}, "on_each_pair's_order": {"agree": 4, "disagree": 0, "too_close_to_tell": 2}, "mean_difference": 2.0, "mean_absolute_difference_as_percent_of_the_mean_size": 5.6, "mean_absolute_difference_in_changes_between_members_as_percent_of_their_mean_size": 23.8}}}]}